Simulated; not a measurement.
{"formula": "Mg6GeO8", "space_group": "Fm-3m", "property": "Seebeck coefficient against doping and temperature", "of": {"carriers": "holes"}, "method": {"name": "Boltzmann equation at a constant relaxation time, on r²SCAN's bands with spin–orbit coupling", "program": "The DFT code and BoltzTraP2 26.3.1"}, "notes": ["BoltzTraP2 interpolated the bands from 76 k-points that symmetry leaves distinct, and misses further points near the edges by about 1 meV.", "Each mass is that of one parabolic band with as many holes and the same conductivity or Seebeck coefficient.", "While one sign of carrier conducts, the coefficient depends on how the relaxation time changes with energy, and not on its length. The second set of values has scattering in proportion to the density of states, which in doped crystals missed measurements by more, nearly always falling short, and sometimes had the wrong sign.", "Doping only moves the Fermi level in the static crystal's bands, which is crude at 10²¹ per cm³. Phonon drag and polarons are left out, and whether the crystal can be so doped or so heated isn't calculated.", "The remaining notes are on the crystal's structure and ground state.", "The gap in r²SCAN is typically 20 to 30% too narrow, by our tests."], "caution": "Some of these results are doubtful; see the notes after them.", "values": {"net_doping_per_cm3": [1e+18, 1e+19, 1e+20, 1e+21], "seebeck_coefficient_microvolt_per_K": {"300 K": [793, 595, 397, 204], "600 K": [859, 661, 463, 265], "900 K": [895, 697, 499, 301]}, "seebeck_coefficient_with_scattering_by_density_of_states_microvolt_per_K": {"300 K": [753, 555, 358, 172], "600 K": [824, 626, 428, 231], "900 K": [860, 662, 464, 266]}, "conductivity_over_relaxation_time_1e18_per_ohm_m_s": {"300 K": [0.0073, 0.073, 0.74, 7.7], "600 K": [0.0075, 0.075, 0.75, 7.5], "900 K": [0.0067, 0.067, 0.67, 6.6]}, "fermi_level_below_the_valence_band_top_eV": {"300 K": [-0.17, -0.11, -0.05, 0.02], "600 K": [-0.4, -0.28, -0.16, -0.03], "900 K": [-0.64, -0.46, -0.28, -0.1]}, "conductivity_mass_in_electron_masses": {"300 K": [3.8, 3.8, 3.8, 3.7], "600 K": [3.8, 3.8, 3.8, 3.8], "900 K": [4.2, 4.2, 4.2, 4.3]}, "seebeck_mass_in_electron_masses": {"300 K": [10, 10, 10, 9.9], "600 K": [8.5, 8.5, 8.5, 8.3], "900 K": [7.5, 7.5, 7.5, 7.4]}, "highest_power_factor_over_relaxation_time_1e10_W_per_m_K2_s": {"300 K": 32, "600 K": 52, "900 K": 60}, "doping_at_that_power_factor_per_cm3": {"300 K": 1e+21, "600 K": 1e+21, "900 K": 1e+21}, "seebeck_coefficient_at_that_power_factor_microvolt_per_K": {"300 K": 204, "600 K": 265, "900 K": 301}, "gap_of_these_bands_eV": 5.14}, "structure": {"cell": {"a": 8.386}, "sites": [["Mg", "24d", 0, 0.25, 0.25], ["Ge", "4a", 0, 0, 0], ["O", "8c", 0.25, 0.25, 0.25], ["O", "24e", 0.2274, 0, 0]], "relaxed_in": "r²SCAN", "starting_structure": "a calculated one from the Alexandria database"}, "ground_state": {"method": "r²SCAN", "program": "dft", "energy_above_hull_meV_per_atom": 11, "magnetic_order": "none"}, "notes_on_the_results": {"notes": ["The bands have a gap of 5.14 eV, against a gap of 5.15 eV without spin–orbit coupling.", "Within 0.3 eV of their top, the valence bands have maxima at Γ (one valley, shared by 2 bands), at Γ (one valley, 0.04 eV lower), at X (3 valleys, 0.23 eV lower), at L (4 valleys, 0.24 eV lower) and further off at other points. Valleys with a barrier of under 15 meV between them count as one.", "The highest power factor is sought among the dopings of 10¹⁷ to 10²¹ per cm³ that give the coefficient the carriers' own sign, and leave the Fermi level within 0.5 eV of the gap. At 300, 600 and 900 K it is still rising at one of those limits."], "on_the_method": {"known_error": "In our only tests with gaps over 1 eV in r²SCAN, on three oxides and TiCoSb, whose gaps reach 2.2 eV, it fell short of all 14 measured coefficients, typically by a third."}}, "run_times": {"this_property": ["r²SCAN+SOC single point with band energies, 2 runs (15 atoms, 4×4×4 k-mesh): 12 s (bands at 20 k-points) and 12 s (bands at 70 k-points) on 16 vCPUs (AMD EPYC).", "r²SCAN+SOC single point with band energies (15 atoms, 4×4×4 k-mesh, bands at 10 k-points): 13 s on 4 vCPUs (AMD EPYC).", "BoltzTraP2, band interpolation and Boltzmann transport (15 atoms, 12 bands, 76 irreducible k-points): 7 s on 4 vCPUs (AMD EPYC).", "BoltzTraP2, band interpolation and search for valleys (15 atoms, 12 bands, 76 irreducible k-points): 3 s on 4 vCPUs (AMD EPYC).", "Together these used 7.9 vCPU-minutes."]}}